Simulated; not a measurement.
{"formula": "CuSnO(AsO4)", "space_group": "C2/c", "property": "plasma frequency and Fermi velocity", "method": {"name": "r²SCAN", "program": "The DFT code and BoltzTraP2 26.3.1", "known_error": "In our tests on 28 metals, its plasma frequencies missed the measured ones by 13% in the median and were mostly too high, most of all in the magnets Fe and FeSn, at 1.7 and 2.6 times the measured."}, "notes": ["BoltzTraP2 interpolated the bands from 768 irreducible k-points. The sums over the Fermi surface are at 300 K, without spin–orbit coupling. The plasma frequency is Drude's, unscreened. All electrons are taken to have one mean free path λ, which isn't calculated. Correlations that make electrons heavier are left out.", "The remaining notes are on the crystal's structure and ground state.", "r²SCAN binds monovalent Cu in oxides too weakly against divalent Cu and the metal, by about 0.1 eV for each Cu atom in our test against measurement. So it makes Cu₂O unstable against CuO and Cu, though the real one is stable.", "r²SCAN puts Cu's and Ag's filled d levels too high, so such a compound's gap is typically 0.8 to 1.5 eV too narrow, and can close."], "caution": "Some of these results are doubtful; see the notes after them.", "structure": {"cell": {"a": 7.63, "b": 8.387, "c": 7.572, "beta": 119.25}, "sites": [["Cu", "4e", 0, 0.3036, 0.25], ["Sn", "4a", 0, 0, 0], ["As", "4e", 0, 0.6468, 0.25], ["O", "4e", 0, 0.0764, 0.25], ["O", "8f", 0.0074, 0.2438, 0.5658], ["O", "8f", 0.1866, 0.4927, 0.85]], "relaxed_in": "r²SCAN", "starting_structure": "a calculated one from the Alexandria database"}, "values": {"plasma_frequency_eV": 0.57, "rms_fermi_velocity_1e5_m_per_s": 1.34, "resistivity_times_mean_free_path_1e-16_ohm_m2": 294, "lowest_plasma_frequency_eV": 0.5, "highest_plasma_frequency_eV": 0.64, "resistivity_times_mean_free_path_along_best_axis_1e-16_ohm_m2": 211, "resistivity_times_mean_free_path_along_worst_axis_1e-16_ohm_m2": 491}, "ground_state": {"method": "r²SCAN", "program": "dft", "energy_above_hull_meV_per_atom": 92, "magnetic_order": "none"}, "notes_on_the_results": {"notes": ["The plasma frequency is 0.64 eV at 10° from the normal to the bc plane, 0.56 at 10° from c and 0.50 along b, with a root mean square of 0.57. On their own k-mesh, these sums have 0.092 states per eV and atom at the Fermi level.", "The resistivity times λ is 211 × 10⁻¹⁶ Ω m² at 11° from c, 294 at 11° from the normal to the bc plane and 491 along b, with a harmonic mean of 294.", "In this method it has few carriers, whose number rests on a slight overlap of the bands, so these figures are only rough.", "The remaining notes are on the crystal's structure and ground state.", "Spin–orbit coupling takes the ground state's density of states at the Fermi level from 0.11 to 0.03 per eV per atom."]}, "run_times": {"this_property": ["r²SCAN single point with band energies, 5 runs (16 atoms, 243 k-points): from 17 s (bands at 106 k-points) to 35 s (bands at 768 k-points) on 16 vCPUs (AMD EPYC), summing to 2.0 min.", "BoltzTraP2, band interpolation and Boltzmann transport, 3 runs (16 atoms, 5 bands): from 4 s (304 irreducible k-points) to 5 s (768 irreducible k-points) on 4 vCPUs (AMD EPYC), summing to 14 s.", "Together these used 34 vCPU-minutes."]}}